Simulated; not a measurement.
{"formula": "PdCu5Si2", "space_group": "Immm", "property": "electric field gradients and quadrupole couplings", "method": {"name": "r²SCAN", "program": "our DFT code", "known_error": "In our tests on 74 crystals, 83 quadrupole couplings of various elements lay typically 10% from the measured ones, and within 25% four times in five, though small ones can be far off."}, "notes": ["The gradients are for atoms at rest. Vzz is the tensor's principal value of largest size. A coupling is the size of eQVzz/h, for the isotope's tabulated quadrupole moment Q (Stone, IAEA, INDC(NDS)-0833, 2021). A site's number counts its element's sites in the structure's order.", "The gradient at Pd is what is left of large parts that cancel. In our repeats of gradients over 0.3 × 10²¹ V/m² that passed our other checks, our DFT code's and VASP's sizes differed by over a quarter at 3 of 36 sites of Pd and 12 of 55 of Pt."], "caution": "Some of these results are doubtful; see the notes after them.", "structure": {"cell": {"a": 2.707, "b": 7.883, "c": 9.189}, "sites": [["Pd", "2a", 0, 0, 0], ["Cu", "2d", 0.5, 0, 0.5], ["Cu", "8l", 0, 0.221, 0.3647], ["Si", "4j", 0.5, 0, 0.2367]], "relaxed_in": "r²SCAN", "starting_structure": "a calculated one from the Alexandria database"}, "values": {"sites": {"Pd": {"Vzz_1e21_V_per_m2": 7.22, "asymmetry": 0.9, "isotope": "105Pd", "quadrupole_coupling_size_MHz": 115, "highest_NQR_line_MHz": 31.0}, "Cu1": {"Vzz_1e21_V_per_m2": 2.18, "asymmetry": 0.72, "Vzz_axis": "along c (towards a neighbouring Si)", "isotope": "63Cu", "quadrupole_coupling_size_MHz": 11.6, "highest_NQR_line_MHz": 6.27}, "Cu2": {"Vzz_1e21_V_per_m2": 2.03, "asymmetry": 0.74, "Vzz_axis": "at 38° to its shortest bond (to Si)", "isotope": "63Cu", "quadrupole_coupling_size_MHz": 10.8, "highest_NQR_line_MHz": 5.87}, "Si": {"Vzz_1e21_V_per_m2": 3.78, "asymmetry": 0.02}}}, "ground_state": {"method": "r²SCAN", "program": "our DFT code", "energy_above_hull_meV_per_atom": 79, "magnetic_order": "none"}, "notes_on_the_results": {"notes": ["By Löwdin's projections, Cu1's d orbitals hold 9.75 electrons, and dxy + dx²−y² − (dxz + dyz)/2 − dz² is +0.07, with z along the axis of Vzz; Cu2's d orbitals hold 9.74 electrons, and dxy + dx²−y² − (dxz + dyz)/2 − dz² is +0.04, with z along the axis of Vzz. These counts move charge from anions to cations, so they compare only between sites with like neighbours, and to about 0.03 electron. A positive imbalance makes Vzz more positive, but uneven p orbitals, which aren't counted, often outweigh it.", "At Pd and Si, a coarser mesh of k-points may change the gradient by up to a quarter, or by 0.04 × 10²¹ V/m² where it is small.", "Where the asymmetry is near 1, Vzz's sign and axis say little."]}, "run_times": {"this_property": ["Our DFT code, r²SCAN single point with electric field gradients, 2 runs (8 atoms): 17 s (2,187 k-points) and 30 s (3,993 k-points) on 16 vCPUs.", "Our DFT code, r²SCAN single point (8 atoms, 864 k-points): 28 s on 4 vCPUs (AMD EPYC).", "Together these used 14 vCPU-minutes."]}}